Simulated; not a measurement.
{"formula": "Mg7Rh", "space_group": "R-3m", "property": "orbital make-up of the electronic states", "method": {"name": "r²SCAN, with Löwdin's projections of the states", "program": "our DFT code", "known_error": "In our tests on 61 crystals, our DFT code and VASP agreed within 0.05 eV on a centre and 1 point on a share nine times in ten, but another choice of orbitals often changes a share by 10 to 60% of itself, and typically moves a centre by 0.1 eV, or by 0.3 for an early metal's d and 0.7 for a metal's p."}, "notes": ["Our DFT code projects the states on free atoms' orbitals, made orthogonal by Löwdin's method, and our own script averages over energy, so counts and shares are approximate.", "A shell's centre is the mean energy of the middle 80% of its filled states, over all its element's atoms, and its marks are the means around their 10% and 90% points. Its count includes its share of the bonds, so a formally empty shell has one too.", "Energies are from the Fermi level, and states are counted down to −12 eV. A shell may have gaps between its marks, so its centre is a mean and needn't be a level. Weight in a distant band can pull a mark far out, and the centre too.", "Densities of states are of both spins, and are converged to about 5%, except beside narrow peaks and in dips. Those at the Fermi level are averaged over about 0.1 eV, so beside a steep edge they take in its tail."], "caution": "Some of these results are doubtful; see the notes after them.", "structure": {"cell": {"a": 4.787, "c": 23.647}, "sites": [["Mg", "3a", 0, 0, 0], ["Mg", "6c", 0, 0, 0.1315], ["Mg", "6c", 0, 0, 0.2494], ["Mg", "6c", 0, 0, 0.3844], ["Rh", "3b", 0, 0, 0.5]], "relaxed_in": "r²SCAN", "starting_structure": "a calculated one from the Alexandria database"}, "values": {"filled_shells": {"Rh 4d": {"electrons_per_atom": 9.0, "centre_eV": -1.93, "lower_mark_eV": -3.0, "upper_mark_eV": -1.0}}, "states_at_the_fermi_level_per_eV_per_atom": 0.37, "mean_states_per_eV_per_atom_in_ranges_from_the_fermi_level": {"−1.5 to 0 eV": 0.49, "−0.3 to 0 eV": 0.41, "0 to 0.3 eV": 0.35, "0 to 1.5 eV": 0.34}, "shares_at_the_fermi_level_percent": {"Rh 4d": 18, "the rest": 82}, "states_at_the_fermi_level_per_eV_per_atom_of_its_element": {"Rh 4d": 0.52}}, "ground_state": {"method": "r²SCAN", "program": "our DFT code", "energy_above_hull_meV_per_atom": 90, "magnetic_order": "none"}, "notes_on_the_results": {"notes": ["Within 1.5 eV of the Fermi level the density of states, per eV and atom and averaged over about 0.1 eV, is highest (0.97) at the lower end of that range. Within 1.5 eV of the Fermi level it is lowest (0.26) at +0.65 eV.", "The rest of the states lies in shells that aren't named, such as most elements' outer s, or in no orbital, as between the atoms. At the Fermi level it is so large that the named shells are a poor description. Most metals' empty p shells aren't projected on, so their neighbours' counts and shares take in part of that weight."]}, "run_times": {"this_property": ["Our DFT code, r²SCAN single point with density of states (8 atoms, 9×9×9 k-mesh, 16×16×16 k-mesh for the density of states): 20 s on 16 vCPUs (Intel Xeon)."]}}